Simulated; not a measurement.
{"formula": "Ca3AgGa3", "space_group": "C2/m", "property": "relaxed structure and formation energy", "method": {"name": "r²SCAN", "program": "dft", "known_error": "On alloys and other crystals with few anions or none in our tests, it missed measured formation enthalpies by 0.05 eV per atom and volumes by 1.5% on average. Its competing phases and elements may have used any of our builds. Put on one zero, their energies agreed within 0.13 meV per atom in nine of ten, but about one magnetic run in fifty ended in another state."}, "notes": ["A learned potential took the relaxation's first steps, and DFT finished it. No distortion of lower symmetry was looked for, except any that an order of spins or orbitals brings, so the crystal may be unstable against one.", "The hull is built from a list of measured and predicted phases of these elements, in the same method. Most of those were relaxed by a learned potential and then loosely by DFT, which in a few left the potential's cell as it was.", "In our tests the cohesive energies of 22 transition metals missed by 0.4 eV per atom on average, and a compound carries its elements' errors in proportion.", "The states at the Fermi level are averaged over about 0.1 eV.", "A label such as Ca1 counts that element's sites, in the structure's order.", "The formation energy is relative to fcc Ca, fcc Ag and α-Ga.", "Our list of phases has no other structure of this formula, so none was compared."], "values": {"formation_energy_eV_per_atom": -0.475, "energy_above_hull_meV_per_atom": 29, "cohesive_energy_eV_per_atom": 2.99, "band_gap_eV": 0.0, "states_at_fermi_level_per_eV_per_atom": 0.7, "unenhanced_sommerfeld_coefficient_mJ_per_K2_per_mol_of_atoms": 1.65, "density_g_per_cm3": 4.24, "volume_Å3_per_atom": 24.46, "magnetic_order": "none", "dimensions_of_bonding": 3, "is_polar": false, "nearest_neighbours_Å": {"Ga–Ga": 2.55, "Ag–Ga": 2.64, "Ca–Ag": 3.18, "Ca–Ga": 3.19}, "neighbours": {"Ca1": "4 Ag (2 at 3.18, 1 at 3.23 and 1 at 3.29 Å), 7 Ga at 3.19 to 3.43 Å and 4 Ca (1 at 3.75, 1 at 3.87 and 2 at 3.88 Å)", "Ca2": "7 Ga (3 at 3.19 and 4 at 3.23 Å) and 6 Ca at 3.71 to 3.93 Å", "Ca3": "6 Ga (5 at 3.19 and 1 at 3.20 Å), 2 Ag at 3.40 Å and 6 Ca at 3.71 to 3.93 Å", "Ag": "4 Ga (2 at 2.64, 1 at 2.69 and 1 at 2.85 Å) and 6 Ca at 3.18 to 3.40 Å", "Ga1": "1 Ga at 2.60 Å, 3 Ag (2 at 2.64 and 1 at 2.85 Å) and 6 Ca (3 at 3.19, 2 at 3.33 and 1 at 3.43 Å)", "Ga2": "2 Ga at 2.55 Å (114° apart) and 7 Ca (5 at 3.19 and 2 at 3.23 Å)", "Ga3": "1 Ga at 2.55 Å, 1 Ag at 2.69 Å (Ga–Ga–Ag 116°) and 7 Ca at 3.19 to 3.23 Å"}, "shortest_distances_of_other_pairs_Å": {"Ag–Ag": 3.76}, "lowest_mixture_of_other_formulas": [{"formula": "CaGa", "space_group": "Cmcm", "share_of_atoms": 0.571, "formation_energy_eV_per_atom": -0.534, "structure_is_from": "the Materials Project"}, {"formula": "CaAgGa", "space_group": "Imm2", "share_of_atoms": 0.429, "formation_energy_eV_per_atom": -0.464, "structure_is_by_analogy": true}], "energy_above_that_mixture_meV_per_atom": 29}, "structure": {"cell": {"a": 10.858, "b": 4.555, "c": 14.811, "beta": 110.77}, "sites": [["Ca", "4i", 0.0353, 0, 0.3806], ["Ca", "4i", 0.1069, 0, 0.925], ["Ca", "4i", 0.247, 0, 0.2283], ["Ag", "4i", 0.2529, 0, 0.6016], ["Ga", "4i", 0.3726, 0, 0.4583], ["Ga", "4i", 0.3998, 0, 0.9223], ["Ga", "4i", 0.4573, 0, 0.7699]], "relaxed_in": "r²SCAN", "before_relaxation": {"source": "a calculated one from the Alexandria database", "space_group": "C2/m", "cell": {"a": 10.988, "b": 4.561, "c": 14.879, "beta": 110.47}, "sites": [["Ca", "4i", 0.0316, 0, 0.3796], ["Ca", "4i", 0.1087, 0, 0.9252], ["Ca", "4i", 0.2446, 0, 0.2276], ["Ag", "4i", 0.2552, 0, 0.6022], ["Ga", "4i", 0.3722, 0, 0.458], ["Ga", "4i", 0.3987, 0, 0.9223], ["Ga", "4i", 0.4626, 0, 0.7702]]}}, "notes_on_the_results": {"notes": ["No moments survive from a start with parallel spins."]}, "run_times": {"relaxation_and_ground_state": ["The learned potential PET-MAD, first guess at the structure, which DFT may not use (14 atoms): 10 s on 4 vCPUs (Intel Xeon).", "r²SCAN single point (14 atoms, 36 k-points, spin-polarised): 30 s on 4 vCPUs (AMD EPYC).", "r²SCAN single point, 3 runs (14 atoms): from 13 s (120 k-points, light settings) to 21 s (120 k-points, spin-polarised, light settings) on 16 vCPUs (AMD EPYC), summing to 49 s.", "r²SCAN relaxation (14 atoms, 144 k-points, 6 steps): 22 s on 16 vCPUs (AMD EPYC).", "r²SCAN single point with band energies (14 atoms, 144 k-points, bands at 232 k-points): 30 s on 16 vCPUs (AMD EPYC).", "Together these used 30 vCPU-minutes."]}}